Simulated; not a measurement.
{"formula": "CaAuAs", "space_group": "P6_3/mmc", "property": "Seebeck coefficient against doping and temperature", "of": {"carriers": "electrons"}, "method": {"name": "Boltzmann equation at a constant relaxation time, on r²SCAN's bands with spin–orbit coupling", "program": "The DFT code and BoltzTraP2 26.3.1", "known_error": "In our tests on six undoped semimetals at 300 K, it had the wrong sign in four, and missed the measured coefficients by 9 to 177 μV/K. In later tests with the DFT code on ScAs and WSi₂, whose bands overlap by over 1 eV, it had the right signs, and missed their small coefficients by up to 7 μV/K. Our only test on a doped crystal whose bands overlap by over 0.1 eV in r²SCAN was Cu₃SbSe₄, which is really a semiconductor, and there it missed measured coefficients by up to 340 μV/K."}, "notes": ["BoltzTraP2 interpolated the bands from 395 k-points that symmetry leaves distinct, and misses further points near the edges by about 3 meV.", "Each mass is that of one parabolic band with as many electrons and the same conductivity or Seebeck coefficient. Those are of the electrons alone, and count the undoped crystal's own among them.", "The values without an axis are for grains of all orientations side by side.", "While one sign of carrier conducts, the coefficient depends on how the relaxation time changes with energy, and not on its length. The second set of values has scattering in proportion to the density of states, which in doped crystals missed measurements by more, nearly always falling short, and sometimes had the wrong sign. Among undoped semimetals it had the measured sign in CoSi, NbP, NbAs, TaAs and ScAs, but on r²SCAN's bands not in Fe₂VAl.", "Doping only moves the Fermi level in the static crystal's bands, which is crude at 10²¹ per cm³. Phonon drag and polarons are left out, and whether the crystal can be so doped or so heated isn't calculated."], "caution": "Some of these results are doubtful; see the notes after them.", "structure": {"cell": {"a": 4.411, "c": 7.966}, "sites": [["Ca", "2a", 0, 0, 0], ["Au", "2c", "1/3", "2/3", 0.25], ["As", "2d", "1/3", "2/3", 0.75]], "relaxed_in": "r²SCAN", "starting_structure": "a calculated one from the Materials Project"}, "values": {"net_doping_per_cm3": [1e+18, 1e+19, 1e+20, 1e+21], "seebeck_coefficient_microvolt_per_K": {"300 K": [29, 28, -29, -31], "600 K": [17, 14, -23, -56], "900 K": [6, 3, -21, -80]}, "seebeck_coefficient_with_scattering_by_density_of_states_microvolt_per_K": {"300 K": [9, 7, -14, 109], "600 K": [3, 2, -13, 88], "900 K": [3, 3, -2, 60]}, "seebeck_coefficient_by_axis_microvolt_per_K": {"a": {"300 K": [30, 29, -30, -28], "600 K": [16, 14, -24, -50], "900 K": [5, 3, -21, -73]}, "c": {"300 K": [14, 12, 0, -103], "600 K": [25, 24, 11, -177], "900 K": [14, 12, -14, -214]}}, "conductivity_over_relaxation_time_1e18_per_ohm_m_s": {"300 K": [25, 25, 23, 62], "600 K": [28, 28, 28, 61], "900 K": [32, 32, 32, 59]}, "conductivity_over_relaxation_time_by_axis_1e18_per_ohm_m_s": {"a": {"300 K": [36, 35, 33, 89], "600 K": [40, 40, 40, 87], "900 K": [45, 45, 46, 84]}, "c": {"300 K": [3.5, 3.5, 3.5, 6.4], "600 K": [3.8, 3.8, 3.5, 7.8], "900 K": [4.2, 4.2, 4.0, 9.6]}}, "undoped_seebeck_coefficient_microvolt_per_K": {"300 K": 29, "600 K": 17, "900 K": 6}, "undoped_seebeck_coefficient_with_scattering_by_density_of_states_microvolt_per_K": {"300 K": 10, "600 K": 3, "900 K": 3}, "undoped_seebeck_coefficient_by_axis_microvolt_per_K": {"a": {"300 K": 30, "600 K": 17, "900 K": 5}, "c": {"300 K": 14, "600 K": 26, "900 K": 14}}, "undoped_conductivity_over_relaxation_time_1e18_per_ohm_m_s": {"300 K": 25, "600 K": 28, "900 K": 32}, "undoped_conductivity_over_relaxation_time_by_axis_1e18_per_ohm_m_s": {"a": {"300 K": 36, "600 K": 40, "900 K": 45}, "c": {"300 K": 3.6, "600 K": 3.8, "900 K": 4.2}}, "undoped_carriers_of_each_sign_per_cm3": {"300 K": 4.5e+19, "600 K": 6.2e+19, "900 K": 9.2e+19}, "fermi_level_above_the_conduction_band_bottom_eV": {"300 K": [0.23, 0.24, 0.31, 0.61], "600 K": [0.23, 0.24, 0.31, 0.58], "900 K": [0.23, 0.23, 0.29, 0.54]}, "conductivity_mass_in_electron_masses": {"300 K": [0.12, 0.13, 0.14, 0.46], "600 K": [0.14, 0.14, 0.16, 0.46], "900 K": [0.18, 0.18, 0.2, 0.48]}, "seebeck_mass_in_electron_masses": {"300 K": [0.3, 0.31, 0.44, 1.0], "600 K": [0.35, 0.35, 0.39, 0.95], "900 K": [0.4, 0.41, 0.44, 1.0]}, "highest_power_factor_over_relaxation_time_1e10_W_per_m_K2_s": {"300 K": 5.9, "600 K": 19, "900 K": 38}, "doping_at_that_power_factor_per_cm3": {"300 K": 1e+21, "600 K": 1e+21, "900 K": 1e+21}, "seebeck_coefficient_at_that_power_factor_microvolt_per_K": {"300 K": -31, "600 K": -56, "900 K": -80}, "overlap_of_these_bands_eV": 0.29}, "ground_state": {"method": "r²SCAN", "program": "dft", "energy_above_hull_meV_per_atom": 0, "magnetic_order": "none"}, "notes_on_the_results": {"notes": ["The undoped crystal's own electrons and holes change the coefficient by 10 μV/K or more up to 10²⁰ per cm³ at 300 K, up to 10²⁰ at 600 K and up to 10²⁰ at 900 K, and the second set's often at heavier doping and lower temperature too. Those values, of which some even have their sign reversed, hang on the overlap, and on giving electrons and holes the same relaxation time. r²SCAN can close a real gap.", "The bands have an overlap of 0.29 eV, against an overlap of 0.34 eV without spin–orbit coupling. A narrow gap or an overlap can change much with the method, and these results with it.", "Within 0.3 eV of their bottom, the conduction bands have minima at a point near k = (0, 0, 0.46) (2 valleys). Here k is in the reciprocal axes of the conventional cell. Valleys with a barrier of under 15 meV between them count as one.", "If the real crystal has a gap, even HSE06 may leave it too narrow or closed, since the structure was relaxed without one, which can move the bonds that set it.", "The undoped values hang on the overlap, and the coefficient above all on the assumption that electrons and holes have the same relaxation time.", "The highest power factor is sought among the dopings of 10¹⁷ to 10²¹ per cm³ that give the coefficient the carriers' own sign, and leave the Fermi level within 0.5 eV of the overlap. At 300, 600 and 900 K it is still rising at one of those limits. At 300, 600 and 900 K its coefficient is under 100 μV/K in size, so the carriers' own conduction of heat would leave a poor thermoelectric."]}, "run_times": {"this_property": ["r²SCAN+SOC single point with band energies, 4 runs (6 atoms, 600 k-points): from 11 s (bands at 36 k-points) to 35 s (bands at 243 k-points) on 16 vCPUs (AMD EPYC), summing to 77 s.", "BoltzTraP2, band interpolation and Boltzmann transport (6 atoms, 6 bands, 395 irreducible k-points): 22 s on 4 vCPUs (Intel Xeon).", "BoltzTraP2, band interpolation and search for valleys (6 atoms, 6 bands, 395 irreducible k-points): 19 s on 4 vCPUs (Intel Xeon).", "Together these used 23 vCPU-minutes."]}}